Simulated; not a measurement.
{"formula": "AgGa6", "space_group": "P4/mmm", "property": "optical response and colour of a metal", "method": {"name": "r²SCAN", "program": "dft", "known_error": "In our tests on 21 metals, its reflectance near 633 nm missed the measured one by 4 percentage points in the median, but by 19 to 28 in copper, TiN and AuAl₂, and in an earlier test by 38 in VN."}, "notes": ["The spectrum is that of independent particles, without local fields or spin–orbit coupling. The free electrons' damping isn't calculated, but taken as 0.1 eV. The transitions between bands are smeared by 0.1 eV, and their lifetimes, which would smooth peaks and dips, are left out.", "A reflectance is a flat surface's at normal incidence, and the colour is that of its mirror reflection in daylight. They and ε are means over polarisations. The film is free-standing and has that mean ε, and the sunlight is AM1.5G. The sphere is far smaller than the wavelength, and a value for a range is a mean over photon energy.", "The lowest plasmon is taken as the first energy at which ε₁ rises through zero with an ε₂ under 2, or under 5 if that zero is sharp. The strongest peak of energy loss can lie far higher. Over 8 eV ε₁ often grazes zero, so the plasmon can be many eV wide, and another zero could have counted. Its energy hasn't been tested against measurement."], "structure": {"cell": {"a": 3.978, "c": 8.037}, "sites": [["Ag", "1a", 0, 0, 0], ["Ga", "1b", 0, 0, 0.5], ["Ga", "1c", 0.5, 0.5, 0], ["Ga", "4i", 0, 0.5, 0.2653]], "relaxed_in": "r²SCAN", "starting_structure": "a calculated one from the Alexandria database"}, "values": {"unscreened_plasma_energy_of_free_electrons_eV": 8.46, "least_unscreened_plasma_energy_over_polarisations_eV": 7.57, "polarisation_of_plasmon_and_onset": "across c", "lowest_plasmon_eV": 13.57, "interband_onset_eV": null, "reflectance_percent": {"450 nm": 85, "550 nm": 84, "633 nm": 81, "650 nm": 80}, "permittivity_at_633_nm": {"ε1": -39, "ε2": 44}, "interband_ε2": {"0.5 eV": 61, "0.75 eV": 62, "1 eV": 75, "1.25 eV": 59, "1.5 eV": 46, "2 eV": 40, "3 eV": 9.4, "5 eV": 2.6}, "plasmonic_quality_−ε1/ε2_at_633_nm": 0.88, "colour_CIELAB": {"L*": 93, "a*": -1, "b*": -1, "C*": 1}, "sunlight_absorbed_by_an_opaque_piece_percent": 18, "daylight_through_a_10_nm_film_percent": 8, "width_of_hyperbolic_range_eV": 0.0, "absorption_of_a_small_sphere_in_water_um2_per_um3": {"400 to 700 nm": 4.7, "700 to 1350 nm": 1.9}, "mean_interband_ε2_from_800_to_2500_nm": 61}, "ground_state": {"method": "r²SCAN", "program": "dft", "energy_above_hull_meV_per_atom": 111, "magnetic_order": "none"}, "notes_on_the_results": {"notes": ["The free electrons' plasma energy is 8.46 eV (8.9 across c and 7.6 along c). The plasmon is given for light polarised across c, where the crystal conducts best. With the transitions between bands, the lowest plasmon lies at 13.57 eV, where that polarisation's ε₁ rises through zero and ε₂, with the free electrons' part, is 0.27.", "Up to 8 eV, the mean ε₂ of the transitions between bands has a local peak of 75 at 1.0 eV. For light polarised across c, the ε₂ of the transitions between bands is already over 1 at 0.3 eV, the lowest energy that is looked at, so no onset is given. A clear window, in which it stays under 1 just above the plasmon, is looked for only where the plasmon lies under 5 eV.", "The absorption of a small sphere of it in water has no strong, clear peak between 0.5 and 5 eV, but rises to 65 μm² per μm³ by 5 eV. The sphere's plasmon needs ε₁ near −3.5 and a small ε₂."]}, "run_times": {"this_property": ["r²SCAN single point with independent-particle optics (7 atoms, 486 k-points, 89 bands, k·p interpolation between the k-points): 78 s on 4 vCPUs (AMD EPYC)."]}}